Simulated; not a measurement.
{"formula": "Ni7(TeO3)6Cl2", "space_group": "R-3", "property": "Bader charges", "method": {"name": "r²SCAN+U (U = 2.4 eV on Ni), with Bader's analysis of the density", "program": "our DFT code", "known_error": "In our tests on over 100 crystals, our DFT code's and VASP's mean charges of an element differed by 0.01 e in the median, and by about 0.3 e at most, in perchlorates, where our DFT code's match a calculation with all the electrons."}, "notes": ["A Bader charge is not an oxidation state: in a salt it's usually smaller, and in an alloy it also counts how the atoms share the space.", "Our own script averages the atoms' charges, and gives any maximum of the density on a bond between two like atoms of a non-metal or metalloid to those atoms.", "The values leave out spin–orbit coupling.", "The remaining notes are on the crystal's structure and ground state.", "In our tests on oxides of divalent Mn or Ni, the gap in r²SCAN with a U was mostly too narrow, by up to 1.8 eV.", "r²SCAN+U can choose the wrong magnetic order, or give one to a crystal that really has none."], "values": {"mean_charges_e": {"Ni": 1.35, "Te": 2.32, "Cl": -0.67, "O": -1.22}, "mean_basin_volumes_Å3": {"Ni": 8.8, "Te": 21.0, "Cl": 26.4, "O": 13.6}}, "structure": {"cell": {"a": 11.199, "c": 13.491}, "sites": [["Ni", "3a", 0, 0, 0], ["Ni", "18f", 0.0572, 0.1919, 0.8238], ["Te", "18f", 0.0256, 0.5651, 0.269], ["Cl", "6c", 0, 0, 0.2932], ["O", "18f", 0.0094, 0.5693, 0.408], ["O", "18f", 0.0198, 0.6139, 0.9139], ["O", "18f", 0.0488, 0.164, 0.0955]], "relaxed_in": "r²SCAN+U (U = 2.4 eV on Ni)", "starting_structure": "a measured one from the Crystallography Open Database"}, "ground_state": {"method": "r²SCAN+U", "program": "our DFT code", "energy_above_hull_meV_per_atom": 0, "magnetic_order": "antiferromagnetic"}, "run_times": {"this_property": ["Our DFT code, r²SCAN+U single point with Bader charges (66 atoms, 50 k-points, spin-polarised): 3.2 min on 16 vCPUs (AMD EPYC)."]}}